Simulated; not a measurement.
{"formula": "Pb3(B3O7)(NO3)", "space_group": "Pnma", "property": "relaxed structure and ground state", "method": {"name": "vdW-DF3-opt2", "program": "VASP 6.6.1", "in_general": "The crystal is relaxed with density functional theory in VASP, a plane-wave PAW code, using vdW-DF3-opt2, a nonlocal van der Waals functional, with spin. DFT starts from a learned potential's guess (PET-MAD or PET-OMat) where that lies near the starting structure, and from the starting structure too where the guess goes far. A few collinear magnetic orders are tried wherever a moment survives, and the relaxation keeps the starting symmetry unless such an order lowers it. All this is at 0 K, for perfectly ordered crystals, without zero-point energy, spin–orbit coupling or a Hubbard U. VASP gives the energies, forces and stresses, and our own optimiser moves the atoms and the cell, with the stress corrected for the finite cutoff.", "caveats": ["Spin–orbit coupling, which is left out, may narrow this gap. In our tests on 186 insulators with lead, pooled over methods from PBE and r²SCAN to hybrids and G₀W₀, it took 0.3 eV off the gap in the median, and up to 1.4."]}, "structure": {"cell": {"a": 10.357, "b": 8.045, "c": 11.07}, "sites": [["Pb", "4c", 0.2275, 0.25, 0.0348], ["Pb", "8d", 0.0766, 0.5199, 0.7705], ["B", "4c", 0.1609, 0.25, 0.3013], ["B", "8d", 0.1219, 0.0986, 0.4955], ["N", "4c", 0.3846, 0.25, 0.5868], ["O", "4c", 0.0566, 0.25, 0.21], ["O", "4c", 0.1033, 0.25, 0.5554], ["O", "4c", 0.2855, 0.25, 0.2376], ["O", "4c", 0.3697, 0.25, 0.6998], ["O", "8d", 0.1052, 0.6135, 0.0302], ["O", "8d", 0.119, 0.5441, 0.562], ["O", "8d", 0.1513, 0.0958, 0.3744]], "relaxed_in": "vdW-DF3-opt2", "starting_structure": "a measured one from the Crystallography Open Database", "before_relaxation": {"space_group": "Pnma", "cell": {"a": 10.348, "b": 7.891, "c": 11.212}, "sites": [["Pb", "4c", 0.2237, 0.25, 0.0362], ["Pb", "8d", 0.0867, 0.5191, 0.7647], ["B", "4c", 0.1539, 0.25, 0.3043], ["B", "8d", 0.1232, 0.0974, 0.4963], ["N", "4c", 0.3838, 0.25, 0.5942], ["O", "4c", 0.0437, 0.25, 0.2223], ["O", "4c", 0.1002, 0.25, 0.5538], ["O", "4c", 0.2734, 0.25, 0.2332], ["O", "4c", 0.3616, 0.25, 0.7012], ["O", "8d", 0.1024, 0.6151, 0.0377], ["O", "8d", 0.1209, 0.5484, 0.561], ["O", "8d", 0.1527, 0.0952, 0.3767]]}}, "values": {"volume_Å3_per_atom": 13.56, "density_g_per_cm3": 5.96, "formation_energy_eV_per_atom": -1.736, "band_gap_eV": 2.97, "least_direct_gap_eV": 3.0, "magnetic_order": "none"}, "measured": ["Measured at an unlisted temperature: a = 10.348 Å, b = 7.891 Å and c = 11.212 Å (Song et al., Inorganic Chemistry, 2013; COD 4335616). The relaxed volume is 0.8% larger. In the measured cell, the relaxed fractional coordinates put every atom within 0.20 Å of its measured place."], "notes_on_the_results": {"notes": ["Relaxed Pb₃(B₃O₇)(NO₃): space group Pnma, 68 atoms in the primitive cell, 13.56 Å³ per atom, 5.96 g/cm³", "Neighbours: Pb1 has 4 O (3 at 2.32 and 1 at 2.63 Å) [PbO₄, all to one side, with angles of 57, 72, 91 and 112°]. Pb2 has 8 O (3 at 2.32 to 2.37 and 5 at 2.92 to 3.10 Å) [1 more O at 3.24 Å]. B1 has 4 O (1 at 1.47 and 3 at 1.48 Å). B2 has 3 O (1 at 1.36, 1 at 1.37 and 1 at 1.40 Å). N has 3 O (1 at 1.26 and 2 at 1.27 Å). O1 has 1 B at 1.48 Å and 3 Pb (2 at 2.32 and 1 at 2.63 Å). O2 has 2 B at 1.40 Å (121° apart). O3 has 1 B at 1.47 Å and 3 Pb (1 at 2.32 and 2 at 2.37 Å). O4 has 1 N at 1.26 Å. O5 has 1 N at 1.27 Å and 1 Pb at 2.99 Å (N–O–Pb 135°). O6 has 1 B at 1.36 Å and 2 Pb at 2.32 and 2.36 Å. O7 has 2 B at 1.37 and 1.48 Å (122° apart) and 1 Pb at 2.92 Å. The shortest Pb–B distance is 3.03 Å, Pb–N 3.34 Å and Pb–Pb 3.70 Å.", "Formation energy: −1.736 eV per atom, from fcc Pb (space group Fm-3m), α-rhombohedral B (space group R-3m), N₂ molecules and O₂ molecules.", "Magnetism: no moments survive from a start with parallel spins.", "Band gap (vdW-DF3-opt2): 2.97 eV, indirect, from Γ to the zone-boundary point k = (0.5, 0, 0.5). The least direct gap is 3.00 eV, at Γ. Spin–orbit coupling, which is left out, may narrow this gap. In our tests on 186 insulators with lead, pooled over methods from PBE and r²SCAN to hybrids and G₀W₀, it took 0.3 eV off the gap in the median, and up to 1.4. Here k is in the reciprocal axes of the conventional cell."]}, "run_times": {"this_calculation": ["The learned potential PET-MAD, first guess at the structure, which DFT may not use (68 atoms): 22 s on 4 vCPUs (Intel Xeon).", "VASP, vdW-DF3-opt2 single point (68 atoms, 8 k-points, spin-polarised, light settings): 14 min on 32 vCPUs (Intel Xeon).", "The learned potential PET-OMat, finite-difference Hessian to precondition DFT's relaxation, 2 runs (68 atoms): 18 to 29 s each on 4 vCPUs (Intel Xeon).", "VASP, vdW-DF3-opt2 relaxation, 2 runs (68 atoms): 36 min (24 k-points, 3 steps) and 2.4 h (8 k-points, 7 steps) on 32 vCPUs.", "VASP, vdW-DF3-opt2 single point with band energies (68 atoms, 12 k-points, bands at 65 k-points): 55 min on 32 vCPUs (AMD EPYC).", "Together these used 132 vCPU-hours."]}}